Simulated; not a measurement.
{"formula": "SrLa2O4", "space_group": "Fd-3m", "property": "lattice thermal conductivity", "of": {"temperature_K": 300}, "method": {"name": "the phonons' Boltzmann equation with three-phonon, four-phonon and isotope scattering, and wave-like tunnelling between branches, on forces from r²SCAN", "program": "The DFT code, phono3py 4.13 and FourPhonon 1.3, with our own scripts for the force constants", "known_error": "In our test of r²SCAN near 300 K on 44 crystals that are bonded in three dimensions, it lay typically 13% above single crystals' measured values and 50% above polycrystals', and one in ten was off by a factor of 2."}, "notes": ["The crystal is taken as perfectly ordered, and any mixing of its elements on one kind of site, as in a solid solution, would usually lower the conductivity, and greatly if their masses differ widely.", "The conductivity is a mean over directions, for the perfect lattice as it is at 0 K, whether or not that survives to this temperature.", "The force constants were fitted to the forces in 44 randomly displaced supercells, with Born charges found by perturbation theory with r²SCAN.", "The strongest bonds set the cubic forces' share, which says little of a loosely held atom.", "The carriers' medians are weighted by the heat that each mode carries, and that of the free path needn't be the product of the other two. These medians follow whichever modes still carry the heat, so more scattering can raise them.", "Branches are counted from the lowest at each wavevector.", "The phonons' mesh has 729 wavevectors, and a listed mode's share of the heat is that of all its equivalent wavevectors together. The modes nearest Γ also stand for the longer waves that the mesh misses, so their shares, and those of the lowest frequencies, depend on the mesh.", "Tunnelling between branches is in the conductivity, and is left out of the shares of the heat and of the medians.", "The grains' walls are taken to scatter every phonon.", "Wavevectors q are in the reciprocal axes of the conventional cell.", "The remaining notes are on the crystal's structure and ground state.", "The gap in r²SCAN is typically 20 to 30% too narrow, by our tests."], "caution": "The crystal's structure or ground state is in some doubt; see the notes after the results.", "structure": {"origin_choice": 2, "cell": {"a": 10.321}, "sites": [["Sr", "8a", 0.125, 0.125, 0.125], ["La", "16d", 0.5, 0.5, 0.5], ["O", "32e", 0.264, 0.264, 0.264]], "relaxed_in": "r²SCAN", "starting_structure": "a calculated one from the Materials Project"}, "values": {"conductivity_W_per_m_K": 7.9, "isotopically_pure_conductivity_W_per_m_K": 7.9, "conductivity_in_100_nm_grains_W_per_m_K": 4.1, "frequency_below_which_heat_is_carried_in_100_nm_grains_cm-1": {"50%": 61, "90%": 141}, "percent_of_heat_by_the_lowest_three_branches_in_100_nm_grains": 61, "lattice_thermal_diffusivity_mm2_per_s": 4.3, "isochoric_heat_capacity_MJ_per_m3_K": 1.86, "heat_carriers": {"median_free_path_nm": 98, "median_speed_km_per_s": 2.5, "median_lifetime_ps": 37, "percent_of_heat_capacity_that_carries_half_the_heat": 0.64}, "frequency_below_which_heat_is_carried_cm-1": {"50%": 41, "90%": 105}, "percent_of_heat_by_frequency_cm-1": {"0 to 20": 16, "20 to 40": 33, "40 to 60": 20, "60 to 80": 12, "80 to 100": 7, "100 to 120": 4, "120 to 140": 3, "140 to 160": 1, "over 160": 4}, "percent_of_heat_by_branch": {"1": 25, "2": 30, "3": 21, "4": 2, "5": 3, "6": 6, "7 to 42": 12}, "modes_that_carry_the_most_heat": [{"branch": 3, "at": "q = (1/9, 1/9, 1/9)", "equivalent_wavevectors": 8, "frequency_cm-1": 33, "speed_km_per_s": 5.3, "lifetime_ps": 88, "percent_of_heat": 9.7}, {"branch": 1, "at": "q = (1/9, 1/9, 1/9)", "equivalent_wavevectors": 8, "frequency_cm-1": 15, "speed_km_per_s": 2.3, "lifetime_ps": 230, "percent_of_heat": 4.8}, {"branch": 2, "at": "q = (1/9, 1/9, 1/9)", "equivalent_wavevectors": 8, "frequency_cm-1": 15, "speed_km_per_s": 2.3, "lifetime_ps": 230, "percent_of_heat": 4.8}, {"branch": 3, "at": "q = (2/9, 0, 0)", "equivalent_wavevectors": 6, "frequency_cm-1": 36, "speed_km_per_s": 4.9, "lifetime_ps": 68, "percent_of_heat": 4.5}, {"branch": 1, "at": "q = (1/3, 1/9, 1/9)", "equivalent_wavevectors": 24, "frequency_cm-1": 30, "speed_km_per_s": 2.7, "lifetime_ps": 71, "percent_of_heat": 4.3}, {"branch": 2, "at": "q = (2/9, 2/9, 0)", "equivalent_wavevectors": 12, "frequency_cm-1": 28, "speed_km_per_s": 2.8, "lifetime_ps": 110, "percent_of_heat": 3.7}, {"branch": 1, "at": "q = (2/9, 0, 0)", "equivalent_wavevectors": 6, "frequency_cm-1": 20, "speed_km_per_s": 2.7, "lifetime_ps": 150, "percent_of_heat": 3.0}, {"branch": 2, "at": "q = (2/9, 0, 0)", "equivalent_wavevectors": 6, "frequency_cm-1": 20, "speed_km_per_s": 2.7, "lifetime_ps": 150, "percent_of_heat": 3.0}], "heat_capacity_weighted_anharmonic_linewidth_percent_of_frequency": 2.6, "cubic_forces_at_classical_thermal_displacements_percent_of_harmonic": 17, "four_phonon_percent_of_heat_carrying_phonons_scattering": 5, "tunnelling_percent_of_conductivity": 4}, "ground_state": {"method": "r²SCAN", "program": "dft", "energy_above_hull_meV_per_atom": 72, "magnetic_order": "none"}, "notes_on_the_results": {"notes": ["The conductivity would be 5% higher without four-phonon scattering, and 1% lower in the relaxation-time approximation.", "Our own correction for the longest sound waves, which phono3py's mesh samples poorly, gives 14% of the conductivity.", "Tunnelling isn't calculated again for the mean values without four-phonon scattering, with one isotope of each element and in grains, but is held at 0.34 W/(m K).", "By the fitted force constants, the lowest optical mode at Γ is 60 cm⁻¹, with 96% of its kinetic energy on La; and the lowest mode of the waves that double the cell, at L, is 51 cm⁻¹, moving the atoms mostly across the wavevector, with 77% of its kinetic energy on La and 13% on O.", "A separate calculation of its harmonic spectrum, by frozen waves, found no imaginary mode at its own wavevectors.", "The remaining notes are on the crystal's structure and ground state.", "Another structure of this formula, one from the Materials Project in space group Pnma, lies 30 meV per atom below the crystal."]}, "run_times": {"this_property": ["Drawing of randomly displaced supercells: 1 s on 4 vCPUs (AMD EPYC).", "r²SCAN single point, 34 runs: from 15 s (42 atoms, 4 k-points) to 36 s (56 atoms, 4 k-points) on 4 vCPUs (AMD EPYC), summing to 13 min.", "r²SCAN single point, 14 runs: from 12 s (42 atoms, 9 k-points) to 27 s (70 atoms, 2×2×2 k-mesh) on 16 vCPUs (AMD EPYC), summing to 4.2 min.", "r²SCAN DFPT permittivity and Born charges with their ground state (14 atoms, 4×4×4 k-mesh, further k-points of its own for the field's response): 9 s on 16 vCPUs (AMD EPYC).", "phono3py and FourPhonon, phonon Boltzmann transport with three-phonon scattering and randomly sampled four-phonon processes, after a fit of force constants to given forces (14 atoms, 729 three-phonon q-points): 88 s on 16 vCPUs (AMD EPYC).", "Together these used 2.4 vCPU-hours."]}}